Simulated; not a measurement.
{"formula": "Sr2Zr3O8", "space_group": "C2/m", "property": "point defect", "of": {"defect": "Al on Zr's site", "site": ["Zr", "2a", 0, 0, 0]}, "method": {"name": "HSE06 supercell at one k-point, with the atoms held where r²SCAN left them after a search in PBEsol, and corrected for its size", "program": "VASP 6.6.1, with our DFT code for the band gap and the permittivities, and pydefect 0.10.1 for the correction"}, "notes": ["This Al has no valence electron left to give once the defect's charge is −1, so at +1 the further holes are on the host's atoms. Only the nearest neighbours are listed, so longer bonds may be left out.", "The remaining notes are on the crystal's structure and ground state.", "The gap in r²SCAN is typically 20 to 30% too narrow, by our tests."], "caution": "Some of these results are doubtful; see the notes after them.", "structure": {"cell": {"a": 11.857, "b": 6.581, "c": 5.492, "beta": 110.93}, "sites": [["Sr", "4i", 0.2801, 0, 0.842], ["Zr", "2a", 0, 0, 0], ["Zr", "4h", 0, 0.2631, 0.5], ["O", "4i", 0.0966, 0, 0.4079], ["O", "4i", 0.3972, 0, 0.5465], ["O", "8j", 0.1037, 0.2163, 0.8916]], "relaxed_in": "r²SCAN", "starting_structure": "a guess, made by putting other elements into a structure that a learned potential had relaxed, and scaling its cell"}, "values": {"host_band_gap_eV": 5.5, "stable_charges": [1, -1], "further_charges_may_be_stable": true, "transition_levels": [{"charges": "+1/-1", "above_valence_band_eV": 1.42, "below_conduction_band_eV": 4.09}]}, "ground_state": {"method": "r²SCAN", "program": "our DFT code", "energy_above_hull_meV_per_atom": 62, "magnetic_order": "none"}, "notes_on_the_results": {"notes": ["Charges from +3 to −1 were calculated, in a supercell of 65 atoms whose images lie 10.0 Å apart. There, at one mean-value k-point, away from Γ, VASP relaxed 20 defect structures with PBEsol, and then, with r²SCAN, the best at each charge that the defect held. A relaxation stops, often at its first step in the second functional, once it is predicted to gain under 4 meV more in the first or 8 meV in the second, and that gain is counted. One that runs out of steps may have up to 50 meV left. The size correction (after Kumagai and Oba) uses a static permittivity of 9.8 to 19.8 by axis. Of two sites it is on the one that is lowest at a charge of −1, by 0.11 eV in PBEsol. Its other charges were started only there, and on another site its levels may differ.", "VASP then ran HSE06 on four of the defect's structures and on the perfect cell, with the atoms held. Those are the states that were stable in r²SCAN or might become so, and the hybrid hasn't tested any other charge. The valence-band top is the perfect cell's highest level, moved by r²SCAN's step from its k-point to the true top, and the gap of 5.5 eV is HSE06's by our DFT code.", "A charge of +2 isn't counted, since in r²SCAN the last carrier at +2 lies on the host, and is repelled by the defect.", "As the Fermi level rises through the gap, the defect's charge seems to go from +2 to +1, then −1. (+2/+1) isn't settled, and came out 0.39 eV above the valence-band top and 5.12 eV below the conduction-band bottom. (+1/−1) lies 1.42 eV above the valence-band top and 4.09 eV below the conduction-band bottom. It takes more than one electron at once (negative U), and there the charge 0 lies 0.11 eV higher.", "Counting from the valence-band top, the study from r²SCAN's energies, in the same gap, has (+2/+1) at 0.57 eV; (+1/0) at 1.25 eV; (0/−1) at 1.41 eV. Not all of that study's levels are settled.", "At a charge of −1, it has 6 O at 1.96 to 2.05 Å, where Zr had 6 O at 2.11 Å. At a charge of +1, it has 6 O at 1.80 to 2.03 Å, where Zr had 6 O at 2.11 Å, and lies 0.3 Å off the site, and two O have formed a bond of 1.54 Å. At a charge of +2, with one unpaired electron and 62% of the atoms' spin on one O, it has 6 O at 1.79 to 2.04 Å, where Zr had 6 O at 2.11 Å, and lies 0.3 Å off the site, and two O have formed a bond of 1.53 Å.", "At a charge of +1, HSE06 leaves a force of 0.8 eV/Å, net of any in the perfect cell, on an atom, so that state might gain up to some tenths of an eV by relaxing.", "HSE06 often makes so wide a gap too narrow, by a few tenths of an eV or, in the widest, by over 2 eV, so levels may lie further from one edge or both than is given, and one just inside the true gap may be missed."], "on_the_method": {"known_error": "Only two deep acceptors' levels were checked, which were 0.06 and 0.13 eV deeper than measured."}}, "run_times": {"this_property": ["Our DFT code, r²SCAN single point (13 atoms, 48 k-points): 6 s on 4 vCPUs (AMD EPYC).", "Our DFT code, HSE06 single point with band energies (13 atoms, 30 k-points, bands at 6 k-points): 82 s on 16 vCPUs (AMD EPYC).", "Our DFT code, r²SCAN single point with band energies (13 atoms, 100 k-points, bands at 4 k-points): 10 s on 4 vCPUs (AMD EPYC).", "Our DFT code, r²SCAN DFPT Γ-point phonons, permittivity and Born charges with their ground state (13 atoms, 48 k-points, further k-points of its own for the field's response): 20 s on 16 vCPUs (AMD EPYC).", "pydefect, finite-size charge corrections, 26 runs: 2 to 3 s each on 4 vCPUs (AMD EPYC), summing to 57 s.", "Its runs, timed or not, include those on the perfect crystal, and the semilocal search for the defect's structures."]}}